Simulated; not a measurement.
{"formula": "Sc2Ni2Ga", "space_group": "Immm", "property": "Bader charges", "method": {"name": "r²SCAN, with Bader's analysis of the density", "program": "our DFT code", "known_error": "In our tests on over 100 crystals, our DFT code's and VASP's mean charges of an element differed by 0.01 e in the median, and by about 0.3 e at most, in perchlorates, where our DFT code's match a calculation with all the electrons."}, "notes": ["A Bader charge is not an oxidation state: in a salt it's usually smaller, and in an alloy it also counts how the atoms share the space.", "Our own script averages the atoms' charges, and gives any maximum of the density on a bond between two like atoms of a non-metal or metalloid to those atoms.", "Electrons between the atoms, as in an electride, count as an atom's unless the density has a maximum there."], "structure": {"cell": {"a": 4.079, "b": 5.107, "c": 7.561}, "sites": [["Sc", "4i", 0, 0, 0.2972], ["Ni", "4g", 0, 0.2691, 0], ["Ga", "2b", 0, 0.5, 0.5]], "relaxed_in": "r²SCAN", "starting_structure": "a calculated one from the Open Quantum Materials Database"}, "values": {"mean_charges_e": {"Sc": 1.51, "Ni": -1.18, "Ga": -0.67}, "mean_basin_volumes_Å3": {"Sc": 11.4, "Ni": 18.3, "Ga": 19.4}}, "ground_state": {"method": "r²SCAN", "program": "our DFT code", "energy_above_hull_meV_per_atom": 0, "magnetic_order": "none"}, "run_times": {"this_property": ["Our DFT code, r²SCAN single point with Bader charges (5 atoms, 1,152 k-points): 24 s on 4 vCPUs (AMD EPYC)."]}}